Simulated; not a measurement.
{"formula": "BaAlF5", "space_group": "P2_12_12_1", "property": "quasiparticle band gap", "method": {"name": "G₀W₀ from r²SCAN, without phonons or spin–orbit coupling, but for the values that name the coupling", "program": "dft", "known_error": "In our tests on 11 crystals to which it gave over 7 eV, G₀W₀ from r²SCAN missed the measured band gap by 0.45 eV on average and by up to 0.9, and was too wide in all five oxides and too narrow in three of four fluorides."}, "notes": ["For the gap with spin–orbit coupling, each band edge is moved as the coupling moves it in r²SCAN.", "Excitons absorb light below this gap: in our calculations on halides by 0.1 eV in a network with a narrow gap, as in PbI₂, and by 0.5 to 2.3 eV where the gap is wide or the complexes are separate, as in NaCl, LiF and Cs₂TiBr₆.", "The DFT code gives the quasiparticle levels, and our own scripts extrapolate them in plane waves and k-points and interpolate them onto a denser mesh of k-points.", "Coordinates of k are in the reciprocal axes of the conventional cell."], "caution": "Some of these results are doubtful; see the notes after them.", "structure": {"cell": {"a": 4.873, "b": 5.625, "c": 13.695}, "sites": [["Ba", "4a", 0.2272, 0.1592, 0.3422], ["Al", "4a", 0.1787, 0.1492, 0.0841], ["F", "4a", 0.0269, 0.8444, 0.4988], ["F", "4a", 0.0495, 0.8999, 0.0197], ["F", "4a", 0.1074, 0.6492, 0.3318], ["F", "4a", 0.15, 0.0484, 0.667], ["F", "4a", 0.2008, 0.5954, 0.6483]], "relaxed_in": "r²SCAN", "starting_structure": "a measured one from the Crystallography Open Database"}, "values": {"band_gap_eV": 12.5, "gap_type": "direct, or nearly so", "valence_top_at": "Γ", "conduction_bottom_at": "Γ", "least_direct_gap_eV": 12.5, "numerical_error_eV": 0.16, "quasiparticle_weight_at_valence_top": 0.82, "quasiparticle_weight_at_conduction_bottom": 0.89, "gap_between_the_same_states_in_r²SCAN_eV": 8.69, "gap_between_the_same_states_with_bare_exchange_eV": 20.3, "band_gap_with_spin_orbit_eV": 12.5, "least_direct_gap_with_spin_orbit_eV": 12.5}, "ground_state": {"method": "r²SCAN", "program": "dft", "energy_above_hull_meV_per_atom": 0, "band_gap_eV": 8.69, "magnetic_order": "none"}, "notes_on_the_results": {"notes": ["Other k-points, in another valley or along a flat band, lie so near an edge in energy that whether the gap is direct is too close to tell. Taken at face value, the valence band is 0.02 eV lower at a point near k = (0, 0.25, 0) than at Γ.", "On 18 k-points, with the screening and the empty bands cut off at 100 eV, G₀W₀'s gap is an unconverged 11.75 eV. Extrapolating the mesh, from 9 and 18 points, changes that by +0.01 eV. Extrapolating the basis, by runs with harder PAW files and cutoffs of up to 260 eV on a coarser mesh, and by a remainder that is fitted to higher cutoffs in small cells, changes it by +0.74 eV. The numerical error is about ±0.16 eV, mostly from the basis.", "Leaving out phonons usually makes so wide a gap wider than the real one, but G₀W₀ itself can fall short here, and the two errors then partly cancel: against measured gaps with the phonons' narrowing removed, G₀W₀ from r²SCAN was 0.3 eV too narrow in MgO and 0.9 in LiF.", "Spin–orbit coupling changes r²SCAN's gap by under 0.02 eV."]}, "run_times": {"this_property": ["G₀W₀@r²SCAN quasiparticle energies with their ground state, 3 runs (28 atoms): from 1.8 min (4 k-points, 948 bands, 100 eV screening cutoff) to 3.2 min (9 k-points, 948 bands, 100 eV screening cutoff) on 4 vCPUs (Intel Xeon), summing to 8.1 min.", "G₀W₀@r²SCAN quasiparticle energies with their ground state, 2 runs (28 atoms): 97 s (18 k-points, 948 bands, 100 eV screening cutoff) and 3.4 min (4 k-points, 1,919 bands, 165 eV screening cutoff) on 16 vCPUs (Intel Xeon).", "G₀W₀@r²SCAN quasiparticle energies with their ground state (28 atoms, 4 k-points, 3,686 bands, 260 eV screening cutoff): 2.7 min on 60 vCPUs (AMD EPYC).", "r²SCAN single point with band energies (28 atoms, 24 k-points, bands at 7 k-points): 49 s on 4 vCPUs (Intel Xeon).", "r²SCAN+SOC single point with band energies (28 atoms, 24 k-points, with a search for the band edges over many further k-points): 35 s on 16 vCPUs (Intel Xeon).", "Together these used 4.8 vCPU-hours."]}}